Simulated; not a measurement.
{"formula": "BaSrZnAl", "space_group": "R3m", "property": "magnetic moments under pressure", "method": {"name": "r²SCAN+rVV10, from cells of slightly less and more volume with the shape and atoms relaxed, at 0 K", "program": "dft", "known_error": "In our tests of r²SCAN on three strongly magnetic metals, the net moment's fall with pressure was within 12% of the measured one in two of them, but three times too small in YFe₂, and in 29 crystals whose d ln m/d ln V was 1 or more, another meta-GGA found no magnetic order in half, and typically differed by a factor of two in the rest."}, "notes": ["Its molecules, chains or layers are only weakly bound to one another, so the modulus, and any slope per GPa, is rough.", "The remaining notes are on the crystal's structure and ground state.", "r²SCAN+rVV10 can give a metal moments that are too large, or that the real one lacks, and can choose the wrong order."], "caution": "Some of these results are doubtful; see the notes after them.", "structure": {"cell": {"a": 4.528, "c": 25.295}, "sites": [["Ba", "3a", 0, 0, 0], ["Sr", "3a", 0, 0, 0.1765], ["Zn", "3a", 0, 0, 0.427], ["Al", "3a", 0, 0, 0.7592]], "relaxed_in": "r²SCAN+rVV10", "starting_structure": "a calculated one from the Alexandria database"}, "values": {"log_moment_slope_with_log_volume": null, "hydrostatic_bulk_modulus_GPa": 17.0}, "ground_state": {"method": "r²SCAN+rVV10", "program": "dft", "energy_above_hull_meV_per_atom": 29, "magnetic_order": "ferromagnetic", "kind_of_order_is_decided_in_this_method": false}, "notes_on_the_results": {"notes": ["With 2% less and more volume (steps of 0.02 in ln V), and the shape and atoms relaxed, in the same magnetic order, the pressure changes by +0.35 and −0.33 GPa, which is a bulk modulus of 17.0 GPa. Each 1% of volume changes a by 0.25% and c by 0.50%.", "The integral of the spin density's size, which is 0.23 μB per atom, changes by −6.25% when squeezed and by +2.32% when stretched. Those make no single slope, as where the spin state changes. The squeezed side alone gives a d ln m/d ln V of 3.12 and the stretched side 1.16, and neither counts as a result.", "The remaining notes are on the crystal's structure and ground state.", "The magnetic order is undecided, since no order with opposed spins was tried."]}, "run_times": {"this_property": ["r²SCAN+rVV10 relaxation in a fixed cell, 5 runs (4 atoms, 1,728 k-points, spin-polarised): from 16 s (1 step) to 85 s (4 steps) on 16 vCPUs, summing to 4.5 min."]}}